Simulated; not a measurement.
{"series": "XPS lines: the dangling bonds of one stack, in a stack of SiO₂ on Si₃N₄ (model 2)", "what_changes": "its site. The atom with the hole differs too, as each member says", "about": "These values are gathered from the members' own records, and the series may have further members that aren't given here. A pair of members is compared in the methods that have both. The methods disagree on it if two put it in opposite orders, each by more than any stated margin, and it's otherwise too close to tell if one is within that margin. Signs are counted likewise. A percentage is null where the mean size is within the margin. Agreement between methods doesn't show that they're right.", "quantities": [{"quantity": "the change that the defect makes in an atom's N 1s binding energy, in eV, with the defect in charge −1", "methods_and_checks": ["XPS binding energies by ΔSCF in VASP 6.6.1, with plane waves to 420 eV and PAW potentials, in the screened hybrid HSE06, the meta-GGA r²SCAN and the GGA PBEsol, each self-consistent. A binding energy is the total energy with one core electron taken from one atom, less the ground state's, with the atoms held. The valence electrons relax about the hole. The hole is spherical and has no spin, and the other core electrons are frozen, so there are no multiplets, spin–orbit splittings, satellites or widths. The structures were relaxed beforehand in our DFT code's HSE06. The runs have the one k-point (¼, ¼, ¼). The electron leaves the cell, and the hole's periodic images are removed by this study's own solution of Komsa and Pasquarello's model, with the layers' calculated optical permittivities. That leaves a lone hole at its nearest interface, with the thick layer on each side going on for ever, and with any layer of under 8.5 Å between them as it is. No layer has free carriers. The defect has the lowest form that a search found near its site, from starts that were built by rule or proposed by learned potentials. It's named as it was built, and its bonds show what it became. Only a few of the added and near atoms have a hole. Most near ones were picked for a bond to an added atom or for the largest change of their potential in our DFT code, so they aren't typical. Each charge has the spin that a search for lower electronic states found in our DFT code, and keeps it with the hole. Of the charges that stayed at the defect, those given are up to three that HSE06 has lowest as the Fermi level crosses the gap of amorphous Si₃N₄, with the one at its top, and the neutral one of a bare O vacancy. None under −4 was tried, and those over +4 only for some impurities and added protons. The defect's own images are removed by that model too, with static permittivities, and its cell is lined up with the clean stack at the far atoms. Each binding energy is calculated as a difference from the same line in a gas, and put on an absolute scale by the measured N 1s at 405.56 eV in NH₃ (as given in Huang, J. Chem. Theory Comput., 20, 7990, 2024). A shift uses no measured value. The valence edge of amorphous Si₃N₄ is its bulk's, at the layer's middle in the clean stack, in each functional's own bands, and a crystal's includes spin–orbit coupling. Its distance from this cell's last filled level is our DFT code's, with r²SCAN's for PBEsol. A measurement from the Fermi level is higher by that level's height over the edge. Against measurements, this study's HSE06 values (r²SCAN's at metals) were off on average by 0.32 eV (28.4%) in 55 shifts of atoms at interfaces or defects (with the right sign in 50 of the 51 of 0.3 eV or more), 0.33 eV (12.1%) in 16 shifts between layers (with the right sign in 16 of the 16 of 0.3 eV or more) and 0.42 eV (42% of a typical shift of 1 eV) in 38 lines counted from another element's or from a metal's Fermi level. Our marks are 25% with nine right signs in ten for each of the first two groups, and 0.5 eV for the third. By those, the first misses. Without GeO₂'s values, whose miss led us to change Ge's PAW file, the first group was 0.29 eV (26.6%) off, and the first misses. 49 more measured values have no calculated one. A measured peak's assignment to a bonding is itself often inferred, and some were measured on another shell, as Ga's and Ge's 3d. As a test of the frozen core, HSE06's shifts between gas molecules were set against all-electron ΔSCF in PySCF: N 1s was, on average over 5 shifts, 0.07 eV (2%) off. Each value is one atom's, in one small model, and atoms of one bonding differ by a few tenths of an eV in a glass. The core is frozen but for the hole."], "members": [{"member": "a dangling bond on N, backed by two Si (built at H69), 1.3 Å into the amorphous Si₃N₄ from interface 2: N68, 0.0 Å from the defect's centre, with bonds to two Si", "HSE06": -2.81, "r²SCAN": -2.81, "PBEsol": -2.64}, {"member": "a dangling bond on N, backed by two Si (built at H69), 1.3 Å into the amorphous Si₃N₄ from interface 2: N94, 2.6 Å from the defect's centre, with bonds to three Si and one H", "HSE06": -0.31, "r²SCAN": -0.33, "PBEsol": -0.28}, {"member": "a dangling bond on N, backed by two Si (built at H71), 5.1 Å into the amorphous Si₃N₄ from interface 1: N20, 2.8 Å from the defect's centre, with bonds to three Si", "HSE06": -0.9, "r²SCAN": -0.89, "PBEsol": -0.84}, {"member": "a dangling bond on N, backed by two Si (built at H71), 5.1 Å into the amorphous Si₃N₄ from interface 1: N70, 0.0 Å from the defect's centre, with bonds to two Si", "HSE06": -2.95, "r²SCAN": -2.93, "PBEsol": -2.72}, {"member": "a dangling bond on Si, backed by three N (built at H101), 2.5 Å into the amorphous Si₃N₄ from interface 1: N32, 2.0 Å from the defect's centre, with bonds to three Si", "HSE06": -1.65, "r²SCAN": -1.61, "PBEsol": -1.53}, {"member": "a dangling bond on Si, backed by three N (built at H97), 5.4 Å into the amorphous Si₃N₄ from interface 1: N37, 1.7 Å from the defect's centre, with bonds to three Si", "note": "With the defect in charge −1, the defect has rebonded, and left the site at which it was built.", "HSE06": -0.5, "r²SCAN": -0.5, "PBEsol": -0.48}, {"member": "a dangling bond on Si, backed by three N (built at H97), 5.4 Å into the amorphous Si₃N₄ from interface 1: N9, 3.2 Å from the defect's centre, with bonds to three Si", "note": "With the defect in charge −1, the defect has rebonded, and left the site at which it was built.", "HSE06": -0.33, "r²SCAN": -0.32, "PBEsol": -0.32}, {"member": "a dangling bond on Si, backed by three N (built at H99), 2.3 Å into the amorphous Si₃N₄ from interface 2: N13, 1.9 Å from the defect's centre, with bonds to three Si", "HSE06": -1.5, "r²SCAN": -1.47, "PBEsol": -1.39}], "agreement": {"margin": 0.1, "all methods": {"on_each_member's_sign": {"agree": 8, "disagree": 0}, "on_each_pair's_order": {"agree": 26, "disagree": 0, "too_close_to_tell": 2}}, "r²SCAN against HSE06": {"on_each_member's_sign": {"agree": 8, "disagree": 0}, "on_each_pair's_order": {"agree": 27, "disagree": 0, "too_close_to_tell": 1}, "mean_difference": 0.0112, "mean_absolute_difference_as_percent_of_the_mean_size": 1.2, "mean_absolute_difference_in_changes_between_members_as_percent_of_their_mean_size": 1.8}, "PBEsol against HSE06": {"on_each_member's_sign": {"agree": 8, "disagree": 0}, "on_each_pair's_order": {"agree": 26, "disagree": 0, "too_close_to_tell": 2}, "mean_difference": 0.0938, "mean_absolute_difference_as_percent_of_the_mean_size": 6.8, "mean_absolute_difference_in_changes_between_members_as_percent_of_their_mean_size": 7.5}}}, {"quantity": "the change that the defect makes in an atom's N 1s binding energy, in eV, with the defect in charge 0", "methods_and_checks": ["XPS binding energies by ΔSCF in VASP 6.6.1, with plane waves to 420 eV and PAW potentials, in the screened hybrid HSE06, the meta-GGA r²SCAN and the GGA PBEsol, each self-consistent. A binding energy is the total energy with one core electron taken from one atom, less the ground state's, with the atoms held. The valence electrons relax about the hole. The hole is spherical and has no spin, and the other core electrons are frozen, so there are no multiplets, spin–orbit splittings, satellites or widths. The structures were relaxed beforehand in our DFT code's HSE06. The runs have the one k-point (¼, ¼, ¼). The electron leaves the cell, and the hole's periodic images are removed by this study's own solution of Komsa and Pasquarello's model, with the layers' calculated optical permittivities. That leaves a lone hole at its nearest interface, with the thick layer on each side going on for ever, and with any layer of under 8.5 Å between them as it is. No layer has free carriers. The defect has the lowest form that a search found near its site, from starts that were built by rule or proposed by learned potentials. It's named as it was built, and its bonds show what it became. Only a few of the added and near atoms have a hole. Most near ones were picked for a bond to an added atom or for the largest change of their potential in our DFT code, so they aren't typical. Each charge has the spin that a search for lower electronic states found in our DFT code, and keeps it with the hole. Of the charges that stayed at the defect, those given are up to three that HSE06 has lowest as the Fermi level crosses the gap of amorphous Si₃N₄, with the one at its top, and the neutral one of a bare O vacancy. None under −4 was tried, and those over +4 only for some impurities and added protons. The defect's own images are removed by that model too, with static permittivities, and its cell is lined up with the clean stack at the far atoms. Each binding energy is calculated as a difference from the same line in a gas, and put on an absolute scale by the measured N 1s at 405.56 eV in NH₃ (as given in Huang, J. Chem. Theory Comput., 20, 7990, 2024). A shift uses no measured value. The valence edge of amorphous Si₃N₄ is its bulk's, at the layer's middle in the clean stack, in each functional's own bands, and a crystal's includes spin–orbit coupling. Its distance from this cell's last filled level is our DFT code's, with r²SCAN's for PBEsol. A measurement from the Fermi level is higher by that level's height over the edge. Against measurements, this study's HSE06 values (r²SCAN's at metals) were off on average by 0.32 eV (28.4%) in 55 shifts of atoms at interfaces or defects (with the right sign in 50 of the 51 of 0.3 eV or more), 0.33 eV (12.1%) in 16 shifts between layers (with the right sign in 16 of the 16 of 0.3 eV or more) and 0.42 eV (42% of a typical shift of 1 eV) in 38 lines counted from another element's or from a metal's Fermi level. Our marks are 25% with nine right signs in ten for each of the first two groups, and 0.5 eV for the third. By those, the first misses. Without GeO₂'s values, whose miss led us to change Ge's PAW file, the first group was 0.29 eV (26.6%) off, and the first misses. 49 more measured values have no calculated one. A measured peak's assignment to a bonding is itself often inferred, and some were measured on another shell, as Ga's and Ge's 3d. As a test of the frozen core, HSE06's shifts between gas molecules were set against all-electron ΔSCF in PySCF: N 1s was, on average over 5 shifts, 0.07 eV (2%) off. Each value is one atom's, in one small model, and atoms of one bonding differ by a few tenths of an eV in a glass. The core is frozen but for the hole."], "members": [{"member": "a dangling bond on N, backed by two Si (built at H71), 5.1 Å into the amorphous Si₃N₄ from interface 1: N20, 2.5 Å from the defect's centre, with bonds to three Si", "HSE06": -0.02}, {"member": "a dangling bond on Si, backed by three N (built at H101), 2.3 Å into the amorphous Si₃N₄ from interface 1: N32, 1.8 Å from the defect's centre, with bonds to three Si", "HSE06": -0.09, "r²SCAN": -0.09, "PBEsol": -0.08}, {"member": "a dangling bond on Si, backed by three N (built at H99), 2.4 Å into the amorphous Si₃N₄ from interface 2: N13, 1.8 Å from the defect's centre, with bonds to three Si", "HSE06": -0.02, "r²SCAN": -0.03, "PBEsol": -0.03}], "agreement": {"margin": 0.1, "all methods": {"on_each_member's_sign": {"agree": 0, "disagree": 0, "too_close_to_tell": 2}, "on_each_pair's_order": {"agree": 0, "disagree": 0, "too_close_to_tell": 1}}, "r²SCAN against HSE06": {"on_each_member's_sign": {"agree": 0, "disagree": 0, "too_close_to_tell": 2}, "on_each_pair's_order": {"agree": 0, "disagree": 0, "too_close_to_tell": 1}, "mean_difference": -0.005, "mean_absolute_difference_as_percent_of_the_mean_size": null, "mean_absolute_difference_in_changes_between_members_as_percent_of_their_mean_size": null}, "PBEsol against HSE06": {"on_each_member's_sign": {"agree": 0, "disagree": 0, "too_close_to_tell": 2}, "on_each_pair's_order": {"agree": 0, "disagree": 0, "too_close_to_tell": 1}, "mean_difference": 0.0, "mean_absolute_difference_as_percent_of_the_mean_size": null, "mean_absolute_difference_in_changes_between_members_as_percent_of_their_mean_size": null}}}, {"quantity": "the change that the defect makes in an atom's N 1s binding energy, in eV, with the defect in charge +1", "methods_and_checks": ["XPS binding energies by ΔSCF in VASP 6.6.1, with plane waves to 420 eV and PAW potentials, in the screened hybrid HSE06, the meta-GGA r²SCAN and the GGA PBEsol, each self-consistent. A binding energy is the total energy with one core electron taken from one atom, less the ground state's, with the atoms held. The valence electrons relax about the hole. The hole is spherical and has no spin, and the other core electrons are frozen, so there are no multiplets, spin–orbit splittings, satellites or widths. The structures were relaxed beforehand in our DFT code's HSE06. The runs have the one k-point (¼, ¼, ¼). The electron leaves the cell, and the hole's periodic images are removed by this study's own solution of Komsa and Pasquarello's model, with the layers' calculated optical permittivities. That leaves a lone hole at its nearest interface, with the thick layer on each side going on for ever, and with any layer of under 8.5 Å between them as it is. No layer has free carriers. The defect has the lowest form that a search found near its site, from starts that were built by rule or proposed by learned potentials. It's named as it was built, and its bonds show what it became. Only a few of the added and near atoms have a hole. Most near ones were picked for a bond to an added atom or for the largest change of their potential in our DFT code, so they aren't typical. Each charge has the spin that a search for lower electronic states found in our DFT code, and keeps it with the hole. Of the charges that stayed at the defect, those given are up to three that HSE06 has lowest as the Fermi level crosses the gap of amorphous Si₃N₄, with the one at its top, and the neutral one of a bare O vacancy. None under −4 was tried, and those over +4 only for some impurities and added protons. The defect's own images are removed by that model too, with static permittivities, and its cell is lined up with the clean stack at the far atoms. Each binding energy is calculated as a difference from the same line in a gas, and put on an absolute scale by the measured N 1s at 405.56 eV in NH₃ (as given in Huang, J. Chem. Theory Comput., 20, 7990, 2024). A shift uses no measured value. The valence edge of amorphous Si₃N₄ is its bulk's, at the layer's middle in the clean stack, in each functional's own bands, and a crystal's includes spin–orbit coupling. Its distance from this cell's last filled level is our DFT code's, with r²SCAN's for PBEsol. A measurement from the Fermi level is higher by that level's height over the edge. Against measurements, this study's HSE06 values (r²SCAN's at metals) were off on average by 0.32 eV (28.4%) in 55 shifts of atoms at interfaces or defects (with the right sign in 50 of the 51 of 0.3 eV or more), 0.33 eV (12.1%) in 16 shifts between layers (with the right sign in 16 of the 16 of 0.3 eV or more) and 0.42 eV (42% of a typical shift of 1 eV) in 38 lines counted from another element's or from a metal's Fermi level. Our marks are 25% with nine right signs in ten for each of the first two groups, and 0.5 eV for the third. By those, the first misses. Without GeO₂'s values, whose miss led us to change Ge's PAW file, the first group was 0.29 eV (26.6%) off, and the first misses. 49 more measured values have no calculated one. A measured peak's assignment to a bonding is itself often inferred, and some were measured on another shell, as Ga's and Ge's 3d. As a test of the frozen core, HSE06's shifts between gas molecules were set against all-electron ΔSCF in PySCF: N 1s was, on average over 5 shifts, 0.07 eV (2%) off. Each value is one atom's, in one small model, and atoms of one bonding differ by a few tenths of an eV in a glass. The core is frozen but for the hole."], "members": [{"member": "a dangling bond on N, backed by two Si (built at H71), 5.3 Å into the amorphous Si₃N₄ from interface 1: N20, 1.5 Å from the defect's centre, with bonds to three Si and one N", "HSE06": 3.02, "r²SCAN": 2.92, "PBEsol": 2.84}, {"member": "a dangling bond on N, backed by two Si (built at H71), 5.3 Å into the amorphous Si₃N₄ from interface 1: N70, 0.0 Å from the defect's centre, with bonds to two Si and one N", "HSE06": 2.12, "r²SCAN": 1.96, "PBEsol": 1.91}, {"member": "a dangling bond on Si, backed by three N (built at H101), 2.0 Å into the amorphous Si₃N₄ from interface 1: N32, 1.7 Å from the defect's centre, with bonds to three Si", "HSE06": 1.23, "r²SCAN": 1.2, "PBEsol": 1.14}, {"member": "a dangling bond on Si, backed by three N (built at H97), 6.4 Å into the amorphous Si₃N₄ from interface 1: N37, 1.6 Å from the defect's centre, with bonds to three Si", "HSE06": 1.18, "r²SCAN": 1.16, "PBEsol": 1.12}, {"member": "a dangling bond on Si, backed by three N (built at H97), 6.4 Å into the amorphous Si₃N₄ from interface 1: N9, 2.0 Å from the defect's centre, with bonds to four Si", "HSE06": 1.69, "r²SCAN": 1.64, "PBEsol": 1.56}, {"member": "a dangling bond on Si, backed by three N (built at H99), 2.5 Å into the amorphous Si₃N₄ from interface 2: N13, 1.7 Å from the defect's centre, with bonds to three Si", "HSE06": 1.43, "r²SCAN": 1.38, "PBEsol": 1.25}], "agreement": {"margin": 0.1, "all methods": {"on_each_member's_sign": {"agree": 6, "disagree": 0}, "on_each_pair's_order": {"agree": 14, "disagree": 0, "too_close_to_tell": 1}}, "r²SCAN against HSE06": {"on_each_member's_sign": {"agree": 6, "disagree": 0}, "on_each_pair's_order": {"agree": 14, "disagree": 0, "too_close_to_tell": 1}, "mean_difference": -0.0683, "mean_absolute_difference_as_percent_of_the_mean_size": 3.8, "mean_absolute_difference_in_changes_between_members_as_percent_of_their_mean_size": 7.5}, "PBEsol against HSE06": {"on_each_member's_sign": {"agree": 6, "disagree": 0}, "on_each_pair's_order": {"agree": 14, "disagree": 0, "too_close_to_tell": 1}, "mean_difference": -0.142, "mean_absolute_difference_as_percent_of_the_mean_size": 8.0, "mean_absolute_difference_in_changes_between_members_as_percent_of_their_mean_size": 8.8}}}, {"quantity": "the change that the defect makes in an atom's Si 2p binding energy, in eV, with the defect in charge −1", "methods_and_checks": ["XPS binding energies by ΔSCF in VASP 6.6.1, with plane waves to 420 eV and PAW potentials, in the screened hybrid HSE06, the meta-GGA r²SCAN and the GGA PBEsol, each self-consistent. A binding energy is the total energy with one core electron taken from one atom, less the ground state's, with the atoms held. The valence electrons relax about the hole. The hole is spherical and has no spin, and the other core electrons are frozen, so there are no multiplets, spin–orbit splittings, satellites or widths. The structures were relaxed beforehand in our DFT code's HSE06. The runs have the one k-point (¼, ¼, ¼). The electron leaves the cell, and the hole's periodic images are removed by this study's own solution of Komsa and Pasquarello's model, with the layers' calculated optical permittivities. That leaves a lone hole at its nearest interface, with the thick layer on each side going on for ever, and with any layer of under 8.5 Å between them as it is. No layer has free carriers. The defect has the lowest form that a search found near its site, from starts that were built by rule or proposed by learned potentials. It's named as it was built, and its bonds show what it became. Only a few of the added and near atoms have a hole. Most near ones were picked for a bond to an added atom or for the largest change of their potential in our DFT code, so they aren't typical. Each charge has the spin that a search for lower electronic states found in our DFT code, and keeps it with the hole. Of the charges that stayed at the defect, those given are up to three that HSE06 has lowest as the Fermi level crosses the gap of amorphous Si₃N₄, with the one at its top, and the neutral one of a bare O vacancy. None under −4 was tried, and those over +4 only for some impurities and added protons. The defect's own images are removed by that model too, with static permittivities, and its cell is lined up with the clean stack at the far atoms. Each binding energy is calculated as a difference from the same line in a gas, and put on an absolute scale by the measured Si 2p at 107.3 eV in SiH₄ (as given in Ozaki, arXiv:1607.05544, 2016). A shift uses no measured value. The valence edge of amorphous Si₃N₄ is its bulk's, at the layer's middle in the clean stack, in each functional's own bands, and a crystal's includes spin–orbit coupling. Its distance from this cell's last filled level is our DFT code's, with r²SCAN's for PBEsol. A measurement from the Fermi level is higher by that level's height over the edge. Against measurements, this study's HSE06 values (r²SCAN's at metals) were off on average by 0.32 eV (28.4%) in 55 shifts of atoms at interfaces or defects (with the right sign in 50 of the 51 of 0.3 eV or more), 0.33 eV (12.1%) in 16 shifts between layers (with the right sign in 16 of the 16 of 0.3 eV or more) and 0.42 eV (42% of a typical shift of 1 eV) in 38 lines counted from another element's or from a metal's Fermi level. Our marks are 25% with nine right signs in ten for each of the first two groups, and 0.5 eV for the third. By those, the first misses. Without GeO₂'s values, whose miss led us to change Ge's PAW file, the first group was 0.29 eV (26.6%) off, and the first misses. 49 more measured values have no calculated one. A measured peak's assignment to a bonding is itself often inferred, and some were measured on another shell, as Ga's and Ge's 3d. Of the shifts in the first two groups, Si's 36 were 0.20 eV (10.8%) off. As a test of the frozen core, HSE06's shifts between gas molecules were set against all-electron ΔSCF in PySCF: Si 2p was, on average over 5 shifts, 0.26 eV (12%) too large. Each value is one atom's, in one small model, and atoms of one bonding differ by a few tenths of an eV in a glass. The core is frozen but for the hole."], "members": [{"member": "a dangling bond on Si, backed by three N (built at H101), 2.5 Å into the amorphous Si₃N₄ from interface 1: Si100, 0.0 Å from the defect's centre, with bonds to three N", "HSE06": -2.21, "r²SCAN": -2.26, "PBEsol": -2.03}, {"member": "a dangling bond on Si, backed by three N (built at H97), 5.4 Å into the amorphous Si₃N₄ from interface 1: Si96, 0.0 Å from the defect's centre, with bonds to three N and one Si", "note": "With the defect in charge −1, the defect has rebonded, and left the site at which it was built.", "HSE06": -0.55, "r²SCAN": -0.58, "PBEsol": -0.51}, {"member": "a dangling bond on Si, backed by three N (built at H99), 2.3 Å into the amorphous Si₃N₄ from interface 2: Si98, 0.0 Å from the defect's centre, with bonds to three N", "HSE06": -2.21, "r²SCAN": -2.24, "PBEsol": -2.01}], "agreement": {"margin": 0.1, "all methods": {"on_each_member's_sign": {"agree": 3, "disagree": 0}, "on_each_pair's_order": {"agree": 2, "disagree": 0, "too_close_to_tell": 1}}, "r²SCAN against HSE06": {"on_each_member's_sign": {"agree": 3, "disagree": 0}, "on_each_pair's_order": {"agree": 2, "disagree": 0, "too_close_to_tell": 1}, "mean_difference": -0.0367, "mean_absolute_difference_as_percent_of_the_mean_size": 2.2, "mean_absolute_difference_in_changes_between_members_as_percent_of_their_mean_size": 1.2}, "PBEsol against HSE06": {"on_each_member's_sign": {"agree": 3, "disagree": 0}, "on_each_pair's_order": {"agree": 2, "disagree": 0, "too_close_to_tell": 1}, "mean_difference": 0.14, "mean_absolute_difference_as_percent_of_the_mean_size": 8.5, "mean_absolute_difference_in_changes_between_members_as_percent_of_their_mean_size": 9.6}}}]}